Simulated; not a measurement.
{"material": "amorphous SiO₂/largely crystalline HfO₂ with an oxide layer of 75% Dy and 25% Ca", "family": "dipole layers between amorphous silica and largely crystalline hafnia", "design": {"dopant": "Ca", "codopant": "Dy", "share": 75}, "added_cations_1e14_per_cm2": {"Ca": 1.81, "Dy": 5.44}, "method": "Learned potentials made this structure. NEP89 quenched the two films, and PET-MAD relaxed them, and then, with every mass set to 25 u, melted the middle of the stack at 5000 K, held it at 3200 K for 4.5 ps, cooled it to 1400 K in 9 ps and then to 100 K, and relaxed it. r²SCAN in our DFT code at 500 eV (PAW, Γ point, dipole correction) then relaxed it for up to 12 steps, towards 0.12 eV/Å. Atoms tagged 0 stayed where the potentials put them, and those tagged 2 moved as one body. The undoped stacks' and crystalline oxides' values were calculated beforehand in our DFT code, with the same PAW files. A threshold shift is the vacuum step of a blank, which is the same stack with a layer of HfO₂, less this stack's. The learned potential is poor for open 4f shells, so it melted Y in place of Dy, and only the DFT relaxation tells the two apart. There Dy is trivalent, with its 4f electrons held in the core, so their levels are left out of the gap.", "check_against_measurements": "This method missed its check: for six elements, differences between mean shifts were 0.32 V off, where 0.25 was allowed and predicting no change gives 0.44. That supports a large change's direction, and not its size. The other quantities are unchecked. No measured shift was compared for Ca. Measured with Dy alone, in other stacks: about −0.25 V from a 1 nm cap, of which an unknown share reached the interface (Van Elshocht et al., Journal of Vacuum Science and Technology B 27, 209, 2009).", "limits": "There is no silicon channel, gate metal or fixed charge, and the layer was put at the interface by hand. The potentials have no explicit long-range electrostatics. PET-MAD's energies favour large dipoles more than r²SCAN's do, so it probably exaggerates differences between layers. The slab's free faces can set its gap. The melt's height is fixed by an assumed volume for each oxide, which the added thickness mostly repeats.", "note": "This is one small glass. Its step scatters from glass to glass by 0.6 to 1.2 V, depending on the layer, so only the mean of many is a prediction. A state's shares are as our DFT code divides it among the atoms, and another division would give other shares.", "caution": "Some of these results are doubtful; see the notes after them.", "zero_of_the_shifts": "The blank only adds HfO₂ to HfO₂, which should shift nothing, yet its vacuum step lies 0.26 ± 0.05 V from that of the stack with no layer, for an unknown cause. So the zero of these shifts is unsure by about that much, and those from the blank were mostly more negative than the measured ones.", "threshold_shift_of_all_cells_V": {"mean": -0.595, "standard_error": 0.078, "cells": 128, "mean_from_the_stack_with_no_layer": -0.33}, "r2SCAN": {"vacuum_step_hafnia_less_silica_eV": -0.105, "slab_gap_eV": 4.112, "highest_filled_state_shares": {"Si": 0.0, "O": 0.95, "Hf": 0.05, "Dy": 0.0, "Ca": 0.0}, "lowest_empty_state_shares": {"Si": 0.0, "O": 0.39, "Hf": 0.53, "Dy": 0.07, "Ca": 0.0}, "threshold_shift_V": -1.589, "largest_force_left_eV_per_angstrom": 0.068, "dopants": {"Ca": {"effective_coordination_number": 4.01, "oxygen_bond_angstrom": 2.342, "share_of_its_oxygens_on_Si": 1.0, "share_of_its_oxygens_on_Hf": 0.1}, "Dy": {"effective_coordination_number": 5.69, "oxygen_bond_angstrom": 2.299, "share_of_its_oxygens_on_Si": 0.55, "share_of_its_oxygens_on_Hf": 0.62}}, "Si_O_Si_bridges": 39, "oxygens_on_one_Si": 18, "O_O_bonds": 0}, "structure_from_the_learned_potentials": {"cell_angstrom": [10.5, 10.5, 29.0], "elements": "Si O O O O O Si O O O O O Si Si O Si O O O Si O O O Si O Si Si Si O O Si Si O Si Si Si O O O Si Si O Si O O Si O O O O O Si O Si O O O O Si O Si O Si O O O O O O O O O O O O O O O Hf Hf O O O O O Hf Hf Hf Hf O O O O O O O Hf O Hf Hf O Hf O Hf Hf O O O O O Hf O O O O O O Hf O O O Hf O O Hf Hf O Hf O O Hf O Hf Hf O Hf O O O O O O Hf Hf O O O Dy Dy O O O Dy O O Dy O Dy Ca Dy O O Ca", "tags": "1101111100111111100001001000011101100010000010000010101010100010111001111112221212212121112122112122222122211121121221121211111222122122111222111111111111111111111", "positions_angstrom": [[9.934, 1.472, 11.602], [4.62, 6.215, 12.759], [5.498, 1.942, 7.698], [6.2, 8.067, 13.883], [1.152, 5.446, 10.18], [6.31, 8.233, 9.324], [2.215, 6.405, 9.341], [9.274, 1.915, 20.182], [8.62, 5.064, 6.598], [3.021, 6.167, 7.904], [7.473, 3.442, 13.302], [5.941, 5.89, 10.59], [4.624, 7.59, 13.628], [0.989, 6.132, 11.76], [6.729, 8.439, 16.383], [1.002, 9.923, 15.034], [8.618, 7.868, 14.708], [2.45, 4.68, 5.695], [6.457, 4.384, 7.927], [3.416, 8.642, 6.159], [3.221, 0.674, 7.338], [8.088, 5.987, 9.223], [1.993, 8.897, 6.955], [6.089, 3.212, 6.876], [1.77, 0.487, 14.007], [8.752, 9.887, 7.22], [2.376, 6.126, 6.389], [6.188, 8.374, 7.71], [5.011, 3.895, 5.872], [3.887, 1.709, 9.842], [4.476, 5.629, 11.261], [7.185, 2.027, 12.515], [9.232, 0.253, 5.92], [7.055, 7.007, 10.168], [3.029, 1.604, 13.986], [0.744, 7.982, 7.482], [3.233, 3.182, 7.69], [9.786, 8.64, 7.392], [1.217, 7.659, 8.994], [7.53, 5.58, 7.714], [8.826, 3.444, 6.499], [0.48, 1.343, 7.538], [0.002, 1.269, 5.978], [3.533, 9.895, 5.129], [3.437, 6.565, 10.397], [3.462, 3.5, 6.091], [7.404, 2.807, 6.028], [4.726, 8.61, 7.092], [8.807, 0.345, 8.539], [3.287, 2.171, 5.184], [5.772, 3.498, 15.828], [3.953, 1.818, 8.24], [10.208, 10.43, 11.945], [2.821, 0.724, 5.732], [4.093, 4.035, 11.197], [9.991, 2.781, 5.571], [8.355, 1.952, 11.359], [9.069, 2.975, 8.041], [7.095, 7.436, 15.114], [6.768, 6.92, 7.292], [9.789, 1.638, 8.598], [0.836, 6.633, 6.551], [4.29, 2.414, 11.288], [7.237, 9.408, 7.046], [4.19, 7.218, 15.157], [10.424, 1.91, 10.044], [3.396, 1.516, 12.341], [3.229, 7.18, 5.478], [1.272, 0.677, 5.217], [7.928, 7.647, 11.302], [10.102, 0.109, 15.486], [3.803, 8.871, 13.199], [6.797, 5.876, 15.363], [0.581, 6.008, 18.092], [0.842, 0.719, 18.415], [10.063, 5.432, 23.822], [2.006, 5.437, 23.861], [7.574, 3.689, 22.053], [9.97, 1.602, 16.946], [0.858, 0.182, 23.442], [0.788, 8.804, 19.507], [10.101, 3.681, 21.865], [2.007, 8.931, 23.862], [9.199, 5.394, 20.165], [4.808, 5.443, 23.803], [9.91, 0.02, 19.671], [3.439, 8.936, 22.327], [3.761, 3.738, 19.276], [1.284, 4.136, 17.23], [1.957, 9.574, 16.311], [4.81, 1.943, 23.805], [0.808, 2.666, 15.928], [10.1, 7.183, 21.865], [4.849, 7.188, 21.845], [3.83, 0.321, 17.891], [3.431, 1.957, 20.281], [8.691, 5.439, 22.349], [4.022, 0.954, 15.077], [8.691, 1.939, 22.349], [0.859, 7.184, 23.444], [7.576, 7.191, 22.054], [6.099, 0.191, 23.437], [4.808, 8.94, 23.801], [2.296, 9.576, 18.401], [0.86, 3.683, 23.444], [2.32, 0.183, 22.044], [4.848, 3.686, 21.849], [8.826, 0.026, 17.927], [3.63, 9.18, 20.058], [9.865, 3.418, 17.893], [6.101, 3.69, 23.436], [3.233, 3.348, 17.257], [6.501, 10.222, 19.342], [7.248, 5.441, 23.866], [5.326, 2.397, 18.699], [2.323, 3.686, 22.047], [10.064, 8.939, 23.821], [10.07, 7.116, 19.444], [1.634, 3.775, 19.271], [2.01, 1.932, 23.861], [8.779, 8.816, 20.114], [6.101, 7.191, 23.434], [6.316, 7.388, 19.112], [4.506, 5.442, 18.032], [7.454, 8.802, 18.391], [10.208, 3.686, 19.829], [2.877, 3.157, 14.265], [3.44, 1.936, 22.33], [7.251, 1.942, 23.871], [7.573, 0.192, 22.055], [7.709, 3.99, 15.179], [7.248, 8.942, 23.867], [3.439, 5.438, 22.329], [4.809, 0.519, 19.717], [2.32, 7.186, 22.042], [8.691, 8.942, 22.348], [9.102, 7.622, 17.765], [3.53, 5.5, 20.276], [9.516, 4.953, 15.283], [4.847, 0.189, 21.848], [10.068, 1.933, 23.818], [10.099, 0.179, 21.862], [4.433, 7.066, 19.313], [4.906, 1.965, 16.761], [0.644, 8.525, 14.314], [0.987, 7.747, 11.649], [8.326, 2.167, 15.894], [7.792, 10.495, 15.329], [4.179, 5.159, 15.914], [9.966, 5.77, 12.248], [1.78, 5.406, 15.773], [6.048, 0.384, 16.458], [0.869, 4.052, 13.997], [3.515, 8.058, 17.772], [7.275, 0.735, 13.435], [10.382, 6.855, 16.002], [0.041, 2.673, 12.476], [4.363, 9.326, 16.012], [2.102, 9.643, 12.085], [9.529, 8.24, 12.569], [5.831, 2.162, 11.636], [1.995, 5.426, 12.748], [9.293, 4.267, 10.784]]}, "structure_after_r2SCAN": {"cell_angstrom": [10.5, 10.5, 29.0], "elements": "Si O O O O O Si O O O O O Si Si O Si O O O Si O O O Si O Si Si Si O O Si Si O Si Si Si O O O Si Si O Si O O Si O O O O O Si O Si O O O O Si O Si O Si O O O O O O O O O O O O O O O Hf Hf O O O O O Hf Hf Hf Hf O O O O O O O Hf O Hf Hf O Hf O Hf Hf O O O O O Hf O O O O O O Hf O O O Hf O O Hf Hf O Hf O O Hf O Hf Hf O Hf O O O O O O Hf Hf O O O Dy Dy O O O Dy O O Dy O Dy Ca Dy O O Ca", "tags": "1101111100111111100001001000011101100010000010000010101010100010111001111112221212212121112122112122222122211121121221121211111222122122111222111111111111111111111", "positions_angstrom": [[9.829, 1.584, 11.583], [4.622, 6.262, 12.774], [5.498, 1.942, 7.698], [6.055, 8.266, 13.764], [1.187, 5.551, 10.199], [6.296, 8.229, 9.328], [2.246, 6.46, 9.349], [9.04, 2.228, 20.058], [8.62, 5.064, 6.598], [3.021, 6.167, 7.904], [7.384, 3.619, 13.144], [5.934, 5.844, 10.61], [4.501, 7.753, 13.467], [0.952, 6.254, 11.735], [6.526, 8.676, 16.276], [0.83, 10.108, 14.966], [8.446, 8.078, 14.657], [2.45, 4.68, 5.695], [6.457, 4.384, 7.927], [3.416, 8.642, 6.159], [3.221, 0.674, 7.338], [8.049, 5.998, 9.228], [1.993, 8.897, 6.955], [6.089, 3.212, 6.876], [1.635, 0.592, 13.898], [8.752, 9.887, 7.22], [2.376, 6.126, 6.389], [6.188, 8.374, 7.71], [5.011, 3.895, 5.872], [3.837, 1.736, 9.83], [4.436, 5.681, 11.278], [7.08, 2.127, 12.462], [9.232, 0.253, 5.92], [7.011, 6.995, 10.166], [2.863, 1.734, 13.913], [0.744, 7.982, 7.482], [3.233, 3.182, 7.69], [9.786, 8.64, 7.392], [1.248, 7.712, 8.986], [7.53, 5.58, 7.714], [8.826, 3.444, 6.499], [0.48, 1.343, 7.538], [0.002, 1.269, 5.978], [3.533, 9.895, 5.129], [3.491, 6.659, 10.365], [3.462, 3.5, 6.091], [7.404, 2.807, 6.028], [4.726, 8.61, 7.092], [8.807, 0.345, 8.539], [3.287, 2.171, 5.184], [5.576, 3.731, 15.692], [3.953, 1.818, 8.24], [10.052, 10.537, 11.979], [2.821, 0.724, 5.732], [4.0, 4.106, 11.161], [9.991, 2.781, 5.571], [8.24, 2.025, 11.297], [9.069, 2.975, 8.041], [6.913, 7.657, 15.021], [6.768, 6.92, 7.292], [9.789, 1.638, 8.598], [0.836, 6.633, 6.551], [4.188, 2.491, 11.256], [7.237, 9.408, 7.046], [3.99, 7.52, 15.003], [10.428, 1.83, 10.049], [3.272, 1.619, 12.288], [3.229, 7.18, 5.478], [1.272, 0.677, 5.217], [7.891, 7.532, 11.347], [9.954, 0.35, 15.398], [3.712, 8.888, 12.725], [6.607, 6.1, 15.287], [0.377, 6.274, 18.021], [0.628, 1.013, 18.329], [9.82, 5.749, 23.708], [1.763, 5.755, 23.747], [7.331, 4.007, 21.939], [9.803, 1.874, 16.843], [0.615, 0.499, 23.328], [0.559, 9.108, 19.411], [9.857, 3.998, 21.751], [1.764, 9.248, 23.748], [8.962, 5.703, 20.046], [4.564, 5.761, 23.689], [9.682, 0.326, 19.569], [3.195, 9.253, 22.213], [3.563, 4.023, 19.197], [1.12, 4.388, 17.148], [1.783, 9.814, 16.249], [4.566, 2.26, 23.691], [0.656, 2.916, 15.844], [9.857, 7.501, 21.751], [4.606, 7.505, 21.731], [3.619, 0.608, 17.801], [3.208, 2.25, 20.164], [8.448, 5.756, 22.235], [3.866, 1.102, 15.004], [8.447, 2.256, 22.235], [0.615, 7.501, 23.33], [7.333, 7.508, 21.94], [5.856, 0.509, 23.323], [4.565, 9.258, 23.687], [2.08, 9.866, 18.318], [0.616, 4.0, 23.33], [2.077, 0.501, 21.93], [4.605, 4.004, 21.735], [8.615, 0.302, 17.798], [3.404, 9.483, 19.962], [9.683, 3.687, 17.777], [5.857, 4.008, 23.322], [3.065, 3.624, 17.164], [6.284, 10.496, 19.252], [7.005, 5.758, 23.752], [5.135, 2.667, 18.598], [2.079, 4.004, 21.933], [9.82, 9.257, 23.707], [9.861, 7.415, 19.352], [1.425, 4.06, 19.186], [1.766, 2.25, 23.747], [8.55, 9.117, 20.0], [5.857, 7.508, 23.32], [6.105, 7.667, 19.02], [4.312, 5.746, 17.928], [7.239, 9.076, 18.314], [9.977, 4.002, 19.714], [2.695, 3.285, 14.176], [3.196, 2.253, 22.216], [7.007, 2.26, 23.757], [7.329, 0.51, 21.941], [7.527, 4.194, 15.078], [7.004, 9.26, 23.753], [3.195, 5.756, 22.215], [4.602, 0.817, 19.625], [2.076, 7.504, 21.928], [8.447, 9.259, 22.234], [8.899, 7.902, 17.666], [3.298, 5.794, 20.162], [9.308, 5.161, 15.194], [4.604, 0.506, 21.734], [9.824, 2.25, 23.704], [9.855, 0.497, 21.748], [4.224, 7.354, 19.239], [4.712, 2.213, 16.672], [0.47, 8.677, 14.316], [0.849, 7.87, 11.609], [8.142, 2.408, 15.789], [7.652, 10.68, 15.345], [4.016, 5.439, 15.816], [9.986, 5.843, 12.353], [1.598, 5.646, 15.685], [5.885, 0.63, 16.437], [0.737, 4.28, 13.922], [3.326, 8.341, 17.696], [7.142, 0.891, 13.435], [10.181, 7.074, 15.941], [-0.144, 2.811, 12.472], [4.225, 9.55, 16.018], [1.983, 9.799, 11.901], [9.438, 8.406, 12.564], [5.728, 2.246, 11.596], [2.005, 5.61, 12.722], [8.693, 4.487, 11.273]]}, "notes_on_the_results": {"known_limit": "Where our DFT code holds a lanthanide's 4f shell in the core, it uses pslibrary's PAW files with an added f projector. That projector was set by agreement with VASP, so a repeat in VASP isn't wholly independent. "}, "run_times": ["melt and quench of 2 cells with the learned potential PET-MAD, 64 runs (163 atoms): 2,611 to 8,496 s each on 4 vCPUs (AMD EPYC, Intel Xeon).", "r²SCAN relaxation in our DFT code, 128 runs (163 atoms): 133 to 1,072 s each on 16 vCPUs (AMD EPYC, Intel Xeon).", "HSE06 single point in our DFT code, 4 runs (163 atoms): 507 to 1,267 s each on 16 vCPUs (AMD EPYC, Intel Xeon)."]}